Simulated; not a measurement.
{"formula": "Zn3BeSe4", "space_group": "P-43m", "property": "point defect", "of": {"defect": "Be vacancy"}, "method": {"name": "r²SCAN supercell at one k-point, searched from several starting structures in PBEsol, corrected for its size, and set against HSE06's band edges", "program": "VASP 6.6.1, with our DFT code for the band edges and the permittivity, and pydefect 0.10.1 for the correction", "known_error": "This sort of defect wasn't checked systematically, but donors' levels deeper than 0.1 eV were 0.4 eV from measured ones on average, and anion vacancies' 0.6 eV, and localised holes were up to 0.8 eV too deep; formation energies were 0.5 eV off for Schottky and Frenkel pairs, nearly all in halides, and a like calculation of neutral oxygen vacancies was 0.8 eV off."}, "notes": ["At a charge of 0 or above, the vacancy's holes can bond the anions around it in many ways. So further starting structures brought those anions together, or moved one towards the empty site. The most promising new structures, if any, were also relaxed in r²SCAN, and count where it finds them clearly lower. A still lower one isn't ruled out.", "The remaining notes are on the crystal's structure and ground state.", "The gap in r²SCAN is typically 20 to 30% too narrow, by our tests."], "caution": "Some of these results are doubtful; see the notes after them.", "values": {"host_band_gap_eV": 2.99, "stable_charges": null, "transition_levels": [{"charges": "0/-1", "above_valence_band_eV": null, "below_conduction_band_eV": null}, {"charges": "-1/-2", "above_valence_band_eV": 1.03, "below_conduction_band_eV": 1.96, "kind": "hole localised at the defect"}], "formation_energy_with_fermi_level_at_valence_band_top_eV": {"+2": 1.78, "0": null, "-1": 2.39, "-2": 3.42}, "formation_energy_with_fermi_level_in_mid_gap_eV": 0.44, "growth_for_these_energies": {"favours_the_defect": "most", "chemical_potentials_from_elements_at_0_K_eV": {"Be": -1.88}, "in_equilibrium_with": ["the phases into which the crystal would decompose, in its place", "elemental Se", "solid BeSe from the Materials Project"]}, "opposite_growth": {"chemical_potentials_from_elements_at_0_K_eV": {"Be": -0.18}, "in_equilibrium_with": ["the phases into which the crystal would decompose, in its place", "elemental Zn", "solid BeSe from the Materials Project", "solid ZnSe from the Materials Project"], "adds_to_formation_energy_eV": 1.7}, "unpaired_electrons": {"-1": 1, "-2": 0}, "capture_of_a_carrier": {"charge_before": -1, "captures": "electron", "zero_phonon_line_eV": 1.96, "relaxation_energy_eV": 0.41, "mean_phonon_energy_meV": 22, "huang_rhys_factor": 18.9, "classical_barrier_to_nonradiative_capture_eV": 1.46, "emission_peak_if_radiative_eV": 1.55, "emission_width_at_300_K_eV": 0.35}}, "structure": {"cell": {"a": 5.54}, "sites": [["Zn", "3c", 0, 0.5, 0.5], ["Be", "1a", 0, 0, 0], ["Se", "4e", 0.2367, 0.2367, 0.2367]], "relaxed_in": "r²SCAN", "starting_structure": "a calculated one, made by putting other elements into a structure from the Materials Project or the Crystallography Open Database and relaxing it with the learned potential PET-OMat"}, "ground_state": {"method": "r²SCAN", "program": "our DFT code", "energy_above_hull_meV_per_atom": 17, "magnetic_order": "none"}, "notes_on_the_results": {"notes": ["Charges from +4 to −2 were calculated, in a supercell of 48 atoms whose images lie 9.6 Å apart. There, at one mean-value k-point, away from Γ, VASP relaxed 23 defect structures with PBEsol, and then, with r²SCAN, the best at each charge that the defect held. A relaxation stops, often at its first step in the second functional, once it is predicted to gain under 4 meV more in the first or 8 meV in the second, and that gain is counted. One that runs out of steps may have up to 50 meV left. The size correction (after Kumagai and Oba) uses a static permittivity of 9.0.", "Aligned by the mean electrostatic potential, HSE06's valence-band top lies 0.33 eV below r²SCAN's, and its conduction-band bottom 0.18 eV above r²SCAN's, whose gap is 2.48 eV with the supercell's settings. Unless it is said below, a deep level stays put while those edges move, so its depth changes by that edge's shift.", "The level (0/−1) isn't given: a further hole may well be held like the one before it, but this method can't show how deeply. At the level (−1/−2) the hole is localised on a single Se (one with 3 Zn neighbours). Its energy is taken from the orbital that it empties, in the distorted cell with that orbital filled, since r²SCAN would spread it out, and moves with the valence-band top from r²SCAN to HSE06.", "At a charge of −2, its 4 nearest Se (at first 2.27 Å away) move about 0.05 Å outwards. At a charge of +2, one Se atom nearby moves 2.8 Å, into the empty site, and then has 3 Se at 2.54 to 2.57 Å. At a charge of −1 the defect has the localised hole. 59% of its orbital is on one Se. The Se's 3 bonds to Zn, of 2.37 Å, lengthen by 0.07 Å. The Se moves 0.31 Å relative to those neighbours.", "These energies put the crystal 17 meV per atom above its competing phases of other formulas, which is within the functional's error, so it is taken as level with them, which narrows the chemical potentials' range or fixes them.", "At a charge of −1 the defect can capture an electron from the conduction-band bottom, which frees 1.96 eV. The atoms then move, by 4.0 amu^½ Å in mass-weighted distance, and give 0.41 eV to phonons, so the emission peaks at 1.55 eV. Of that relaxation, 0.13 eV is the correction for the cell's size, mostly for the ions' polarisation beyond it. The motion and its forces are only those within the cell. By the forces that set off that motion, the phonons' mean energy is 22 meV, and so the Huang–Rhys factor is 19. That makes the band 0.22 eV wide at half its height in the cold, and 0.35 eV at 300 K. The two states' parabolas cross 1.5 eV up, which is the classical barrier to capture without light. Any error in HSE06's gap passes into these energies. Stiff modes rule the phonons' mean energy, so the Huang–Rhys factor is a lower bound. In our tests in GaN, this method's emission peaks were 0.15 to 0.9 eV too low.", "These further numbers aren't settled. A state at a charge of 0 isn't counted, since this method can't put a further, loosely held hole on the same footing as the trapped first one. If it is counted, then by r²SCAN's own states, at +4, +3, +2, +1, 0, −1 and −2, without the trapped one, (+2/0) lies 0.27 eV above the valence-band top, and (0/−1) lies 0.28 eV above the valence-band top.", "Whether a charge more positive than 0 is stable isn't known, since that turns on an energy that this method can't give.", "These numbers aren't settled, and are only for information. The charges that came out stable are +2, −1 and −2. With the Fermi level at the valence-band top, the formation energy came out at 2.83 eV at a charge of +4, 2.03 eV at +3 and 2.24 eV or less at 0. A bound isn't a run's energy, but that of the next charge with a weakly bound carrier added. Counted from the valence-band top, the runs put the level (+2/−1) at 0.20 eV.", "With the Fermi level less than 1.28 eV below the conduction-band bottom its energy is below zero, so it would form until it had pushed the Fermi level back.", "At a charge of +2 it has in effect become Se on Be's site beside a vacancy of Se. No barrier to that change was calculated, so a plain vacancy may persist, with other levels. Only the nearest neighbours are listed, so longer bonds may be left out. HSE06 often makes so wide a gap too narrow, by a few tenths of an eV or, in the widest, by over 2 eV, so levels may lie further from one edge or both than is given, and one just inside the true gap may be missed. The edges' error also passes into the formation energies of charged states, and of those with a shallow or localised carrier."]}, "run_times": {"this_property": ["Our DFT code, r²SCAN single point (8 atoms, 54 k-points): 6 s on 4 vCPUs (AMD EPYC).", "Our DFT code, HSE06 single point (8 atoms, 54 k-points): 13 s on 16 vCPUs (AMD EPYC).", "Our DFT code, r²SCAN single point with band energies (8 atoms, 108 k-points, bands at 4 k-points): 8 s on 4 vCPUs (AMD EPYC).", "Our DFT code, r²SCAN DFPT Γ-point phonons, permittivity and Born charges with their ground state (8 atoms, 5×5×5 k-mesh, further k-points of its own for the field's response): 22 s on 16 vCPUs (AMD EPYC).", "pydefect, finite-size charge corrections, 31 runs: 2 to 5 s each on 4 vCPUs (AMD EPYC), summing to 1.9 min.", "Its runs, timed or not, include those on the perfect crystal, and any on an element, but not those behind its hull of competing phases."]}}